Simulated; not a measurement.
{"formula": "CdSiN2", "space_group": "Pna2_1", "property": "surface energy and band edges", "of": {"face": "(1 1 0)", "terminations": ["half a plane of Cd, with SiN at 0.43 Å beneath it as cut", "half a plane of Cd, with CdN at 0.64 Å beneath it as cut"]}, "method": {"name": "r²SCAN on a slab", "program": "dft"}, "notes": ["The cut leaves half of one plane on each side, and a face that ends in a whole plane can have very different values.", "The cut breaks 11.1 Cd–N (2.26 to 2.28 Å) and 4.4 Si–N (1.75 to 1.76 Å) bonds per nm², for the two new faces together.", "The slab's two sides differ, so its energy and stress are their means, and any pair of numbers is in the order of the terminations.", "The slab is bare and stoichiometric. A learned potential (PET-OMat) chose its cut.", "The remaining notes are on the crystal's structure and ground state.", "The gap in r²SCAN is typically 20 to 30% too narrow, by our tests."], "caution": "Some of these results are doubtful; see the notes after them.", "values": {"mean_surface_energy_J_per_m2": null, "ionisation_energy_eV": null, "electron_affinity_eV": null}, "structure": {"cell": {"a": 5.379, "b": 6.714, "c": 5.25}, "sites": [["Cd", "4a", 0.0756, 0.1241, 0], ["Si", "4a", 0.0628, 0.6248, 0.0036], ["N", "4a", 0.0375, 0.5801, 0.3303], ["N", "4a", 0.1244, 0.1696, 0.4274]], "relaxed_in": "r²SCAN", "starting_structure": "a calculated one from the Alexandria database", "slab": {"atoms": 160, "thickness_A": 21.0, "surface_cell": {"a": 8.6, "b": 10.5, "gamma": 90.0}}}, "ground_state": {"method": "r²SCAN", "program": "dft", "energy_above_hull_meV_per_atom": 17, "magnetic_order": "none"}, "notes_on_the_results": {"notes": ["As cut, the slab has an electric field inside, from a polar cut or from charge that passes between its sides, and it wasn't relaxed. Another termination of this face needn't have one. Such a field tilts a slab's levels, and makes its energy depend on its thickness. So its figures are unreliable, and none is given as a value.", "The remaining notes are on the crystal's structure and ground state.", "Learned potentials relaxed some other structures of this formula and put them higher, and DFT didn't calculate them, so one may still be lower."], "on_the_method": {"known_error": "None applies, since it gives no value."}}, "run_times": {"this_property": ["The learned potential PET-OMat, first guess at the structure, which DFT may not use (16 atoms): 15 s on 4 vCPUs (Intel Xeon).", "The learned potential PET-OMat, screening and relaxations of candidate slabs, 3 runs (at most 128 atoms): from 83 s (1 face) to 13 min (13 faces) on 16 vCPUs, summing to 17 min.", "r²SCAN relaxation in a fixed cell (32 atoms, 12 k-points, cell with vacuum, 5 steps): 34 s on 4 vCPUs (AMD EPYC 9R45).", "r²SCAN single point, 4 runs: from 13 s (16 atoms, 60 k-points) to 2.8 min (16 atoms, 1,232 k-points) on 4 vCPUs (Intel Xeon), summing to 3.7 min.", "r²SCAN relaxation in a fixed cell, 5 runs (cell with vacuum): from 12 s (32 atoms, 12 k-points, 5 steps) to 42 s (80 atoms, 8 k-points, 7 steps) on 16 vCPUs (AMD EPYC), summing to 1.9 min.", "r²SCAN single point, 8 runs: from 18 s (32 atoms, 9 k-points, cell with vacuum) to 3.6 min (80 atoms, 12 k-points, cell with vacuum) on 4 vCPUs, summing to 7.6 min.", "r²SCAN single point, 6 runs: from 13 s (48 atoms, 12 k-points, cell with vacuum) to 11 min (160 atoms, 42 k-points, cell with vacuum) on 16 vCPUs (AMD EPYC), summing to 15 min.", "r²SCAN single point (80 atoms, 77 k-points, cell with vacuum): 10 s on one H100 GPU.", "r²SCAN single point with band energies, 3 runs (cell with vacuum): from 45 s (48 atoms, 12 k-points, bands at 29 k-points) to 1.9 min (80 atoms, 12 k-points, bands at 22 k-points) on 16 vCPUs (AMD EPYC), summing to 3.5 min.", "r²SCAN single point with band energies, 2 runs (16 atoms, bands at 1 k-point): 6 s (54 k-points) and 6 s (32 k-points) on 4 vCPUs.", "HSE06 single point with band energies (16 atoms, 54 k-points, bands at 1 k-point): 28 s on 16 vCPUs (AMD EPYC).", "HSE06 single point, 3 runs (cell with vacuum): from 30 s (32 atoms, 6 k-points) to 67 s (48 atoms, 6 k-points) on 16 vCPUs (AMD EPYC), summing to 2.1 min.", "Together these used 11 vCPU-hours and 10 s of an H100.", "These runs were for 5 cuts of its faces together."]}}